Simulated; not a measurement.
{"formula": "HfFePtAl", "space_group": "F-43m", "property": "magnetic ground state among collinear orders", "method": {"name": "r²SCAN", "program": "dft", "known_error": "On metals of V to Ni other than oxides and halides in our tests, it told rightly whether a magnet has a net moment or is an antiferromagnet in 82 of 96, made strong magnets' net moments 14% too large on average, and gave moments to 13 of 22 that have no magnetic order. Its competing phases and elements may have used any of our builds. Put on one zero, their energies agreed within 0.13 meV per atom in nine of ten, but about one magnetic run in fifty ended in another state."}, "notes": ["The moments are spins alone, and a site's is that within a sphere whose radius is about 0.4 of its atom's shortest bond.", "The values with spin–orbit coupling rest on a further run, with no atom moved and the spins started along c. All the others leave it out.", "r²SCAN puts the magnetic metals Cr, Fe and Co too low in energy beside many of their compounds, so one that has been made can seem unstable, most of all where that element is among its competing phases.", "Plain r²SCAN's moments in the antiferromagnetic metals that we tested were about right where the measured ones are large, but 1 to 2 μB too high where those are about 2 μB or less. Plain r²SCAN also gives moments, small or large, to many metals that have no magnetic order."], "caution": "Some of these results are doubtful; see the notes after them.", "values": {"magnetic_order": "antiferromagnetic", "kind_of_order_is_decided_in_this_method": true, "net_moment_μB_per_formula_unit": 0.0, "site_moments_μB": {"Fe": [1.93, -1.93], "Pt": [0.06, -0.06]}, "with_spin_orbit": {"sizes_of_spin_moments_μB": {"Fe": 1.93}}, "without_it_on_the_same_k_points": {"sizes_of_spin_moments_μB": {"Fe": 1.93}}, "list_of_orders": [{"order": "the ground state's order (spins opposed in 2/3 of the Fe–Fe pairs at 4.41 Å and none at 6.24 Å)", "energy_meV_per_magnetic_atom": -98}, {"order": "spins opposed in 2/3 of the Fe–Fe pairs at 4.41 Å and 1/3 at 6.24 Å", "energy_meV_per_magnetic_atom": -39}, {"order": "parallel spins (1.4 μB on Fe)", "energy_meV_per_magnetic_atom": 0}, {"order": "spins opposed in half of the Fe–Fe pairs at 4.41 Å and all at 6.24 Å", "energy_meV_per_magnetic_atom": 97}]}, "structure": {"cell": {"a": 6.252}, "sites": [["Hf", "4a", 0, 0, 0], ["Fe", "4c", 0.25, 0.25, 0.25], ["Pt", "4d", 0.75, 0.75, 0.75], ["Al", "4b", 0.5, 0.5, 0.5]], "relaxed_in": "r²SCAN", "starting_structure": "a calculated one from the Open Quantum Materials Database"}, "ground_state": {"method": "r²SCAN", "program": "dft", "energy_above_hull_meV_per_atom": 114}, "notes_on_the_results": {"notes": ["By their coarse meshes of k-points, the list's energies can be several meV off.", "Spins are opposed in 2/3 of the Fe–Fe pairs at 4.42 Å and in none at 6.25 Å. The spins form alternating (100) layers, 3.1 Å apart.", "This is the lowest state found from nine collinear starts. The list's distances and energies, per Fe, are from rougher runs with fewer k-points, on the structure relaxed from parallel spins. With the two compared states relaxed and with the full k-points, this state lies 103 meV per Fe below parallel spins. The list leaves out the state without moments, which lies at +477.", "In its magnetic order, a distortion strains the crystal by up to 0.2%, which is averaged out in the structure that is given."]}}